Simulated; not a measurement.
{"formula": "Ga2AlSb3", "space_group": "I-4m2", "property": "refractive index and optical absorption", "method": {"name": "r²SCAN+rVV10 by independent particles, moved to HSE06's gap, without excitons, local fields, phonons or spin–orbit coupling", "program": "dft", "known_error": "In our tests on 54 crystals with direct gaps over 1.2 eV, it missed the refractive index measured below the gap by 3% on average, while Abbe numbers were about a quarter too high, and absorption near the edge was often only half the measured."}, "notes": ["The onsets share the error of HSE06's gap. In our tests on 150 semiconductors to which it gave 1 to 4 eV, HSE06 missed the measured gap by 0.3 eV on average, and was up to about 1 eV too narrow in ionic ones.", "The remaining notes are on the crystal's structure and ground state.", "Without spin–orbit coupling, a narrow gap in r²SCAN+rVV10 of a compound of Sb, Te, Hg or Tl can be too wide as well as too narrow.", "With spin–orbit coupling a gap in r²SCAN+rVV10 is usually too narrow, so it needn't be nearer the real one than the gap without."], "caution": "Some of these results are doubtful; see the notes after them.", "structure": {"cell": {"a": 4.33, "c": 18.365}, "sites": [["Ga", "4e", 0, 0, 0.3328], ["Al", "2a", 0, 0, 0], ["Sb", "2c", 0, 0.5, 0.25], ["Sb", "4f", 0, 0.5, 0.5841]], "relaxed_in": "r²SCAN+rVV10", "starting_structure": "a guess, made by putting other elements into another crystal's structure, and relaxing or resizing it with learned potentials"}, "values": {"refractive_index_at_long_wavelengths": 3.49, "electronic_permittivity": 12.2, "refractive_index_at_589_nm": 4.54, "refractive_index_at_589_nm_by_polarisation": {"across c": 4.54, "along c": 4.53}, "birefringence_at_long_wavelengths": 0.0, "birefringence_at_589_nm": 0.007, "abbe_number": null, "onset_of_direct_absorption_at_1_per_μm_eV": 1.25, "onset_above_band_gap_eV": 0.07, "onset_of_direct_absorption_at_10_per_μm_eV": 2.16, "direct_absorption_at_589_nm_per_μm": 6.8, "efficiency_of_an_ideal_solar_cell_0.5_μm_thick_by_direct_absorption_percent": 29.9}, "ground_state": {"method": "r²SCAN+rVV10", "program": "dft", "energy_above_hull_meV_per_atom": 3, "magnetic_order": "none"}, "notes_on_the_results": {"notes": ["Every transition is moved up by 0.35 eV, which makes the least direct gap 1.18 eV, as in HSE06. That is also its band gap.", "The transition across r²SCAN+rVV10's least direct gap, at Γ, is allowed: its Kane energy 2|p|²/m is 13 eV, as a mean over polarisations. That is summed over the 3 transitions within about 0.03 eV of the lowest.", "The polarisations' onsets lie close together: their spread, from where one reaches 1 per μm to where all do, is 0.02 eV.", "Up to 8 eV, the mean ε₂, smoothed, has a peak of 31 at 4.2 eV.", "Light of 589 nm lies above the direct gap, so the index there is the real part of a complex one, which we haven't tested and which can change fast with the wavelength. The mean index rises by 0.0552 from 656 to 486 nm, for an Abbe number of 64.4, which doesn't count, since the crystal absorbs at or near those wavelengths.", "Sunlight (AM1.5G) offers 40.8 mA/cm² above the band gap of 1.18 eV, of which a film 500 nm thick on a mirror, with no reflection at its front, absorbs 36.6. With only the radiative loss of a perfect absorber with that gap, a film's efficiency would be 29.9%.", "Spin–orbit coupling, which is left out, narrows the least direct gap by 0.23 eV, and may move the onsets by as much. The absorption at 589 nm could then be much stronger."]}, "run_times": {"this_property": ["HSE06 single point with band energies (6 atoms, 147 k-points, bands at 3 k-points): 55 s on 16 vCPUs (AMD EPYC).", "r²SCAN+rVV10 single point with independent-particle optics, 2 runs (6 atoms, 243 k-points): 12 s (1 k-point for the optics, 11 empty bands) and 1.7 min (32 empty bands) on 4 vCPUs.", "Together these used 22 vCPU-minutes."]}}